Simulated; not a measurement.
{"formula": "CsNbB2O6", "space_group": "Pmn2_1", "property": "the band gap in LAK, TASK, mTASK or HLE17, semilocal stand-ins for a hybrid", "method": {"name": "a meta-GGA made for gaps, starting from the crystal as relaxed in r²SCAN", "program": "VASP 6.6.1", "settings": {"functional": "HLE17"}, "run_in": "HLE17", "in_general": "Each meta-GGA is self-consistent on the ground state's structure and magnetic order, without spin–orbit coupling. Against measured gaps, our mean signed errors for s–p semiconductors and for insulators over 4.5 eV were: TASK +0.1 and −0.5 eV, mTASK +0.4 and +0.5, LAK −0.2 and −2.4, HLE17 −0.3 and −1.7, and r²SCAN −0.6 and −2.5. All were low for oxides with empty d shells, and TASK averaged −0.7 in oxides and fluorides. VASP gives the levels, and our own scripts find the band edges. Any check in GPAW calls Libxc through a wrapper of our own for LAK and HLE17, and makes some of its PAW files afresh.", "caveats": ["HLE17's authors scaled its exchange and correlation empirically, partly to match semiconductors' measured band gaps, and this crystal may have been among those used."]}, "structure": {"cell": {"a": 7.579, "b": 3.996, "c": 9.766}, "sites": [["Cs", "2a", 0, 0.0305, 0], ["Nb", "2a", 0, 0.3859, 0.3897], ["B", "4b", 0.1632, 0.5111, 0.678], ["O", "2a", 0, 0.5346, 0.7439], ["O", "2a", 0, 0.937, 0.3889], ["O", "4b", 0.1765, 0.4408, 0.5429], ["O", "4b", 0.191, 0.4346, 0.2551]], "relaxed_in": "r²SCAN", "starting_structure": "a measured one from the Crystallography Open Database"}, "values": {"band_gap_in_HLE17_in_eV": 3.52, "excess_of_the_least_direct_gap_over_the_band_gap_in_HLE17_in_eV": 0.21}, "notes_on_the_results": {"notes": ["Band gap in HLE17, by VASP, on the structure that r²SCAN gave: 3.52 eV, indirect, from the zone-boundary point k = (0, 0.5, 0) to Γ. The least direct gap is 3.74 eV, at Γ. Here k is in the reciprocal axes of the conventional cell.", "Band gap in r²SCAN itself, by our DFT code in the ground state: 3.81 eV, indirect, from the zone-boundary point k = (0, 0.5, 0) to Γ."]}, "run_times": {"this_calculation": ["VASP, HLE17 ground state and band-edge search (20 atoms, 36 k-points): 7.7 min on 16 vCPUs (AMD EPYC)."]}}